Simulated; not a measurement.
{"formula": "Hg4Se3S", "space_group": "Pmn2_1", "property": "surface energy and work function", "of": {"face": "(1 0 0)", "terminations": ["Hg2SeS, with Hg2Se2 at 2.15 Å beneath it as cut", "Hg2Se2, with Hg2SeS at 2.15 Å beneath it as cut"]}, "method": {"name": "r²SCAN+rVV10 on a slab", "program": "dft", "known_error": "In our r²SCAN tests, work functions were 0.2 eV too low on average and up to 0.7 (37 faces of 16 crystals), and five elements' mean surface energies within 21% of measurement; compounds' are untested."}, "notes": ["The surface stress is rough: in our test on one face of a metal, it went from 0.8 to 1.9 N/m with the mesh and the thickness.", "The cut breaks 5.7 Hg–Se (2.65 to 2.66 Å) and 1.9 Hg–S (2.56 Å) bonds per nm², for the two new faces together.", "The slab's two sides differ, so its energy and stress are their means, and any pair of numbers is in the order of the terminations.", "The slab is bare and stoichiometric. A learned potential (PET-OMat) chose its cut and starting positions, from which r²SCAN+rVV10 relaxed it, with its middle held. A reconstruction may have been missed, and no other thickness was tried.", "The values leave out spin–orbit coupling."], "caution": "Some of these results are doubtful; see the notes after them.", "structure": {"cell": {"a": 8.591, "b": 7.447, "c": 7.035}, "sites": [["Hg", "2a", 0, 0.1547, 0], ["Hg", "2a", 0, 0.8276, 0.4856], ["Hg", "4b", 0.244, 0.671, 0.0025], ["Se", "2a", 0, 0.1619, 0.6215], ["Se", "4b", 0.2486, 0.333, 0.1232], ["S", "2a", 0, 0.8319, 0.1219]], "relaxed_in": "r²SCAN+rVV10", "starting_structure": "a calculated one from the Alexandria database", "slab": {"atoms": 32, "thickness_A": 17.2, "surface_cell": {"a": 7.03, "b": 7.45, "gamma": 90.0}}}, "values": {"mean_surface_energy_J_per_m2": 0.26, "work_function_eV": null, "mean_tensile_surface_stress_averaged_over_directions_N_per_m": 0.2, "outer_atoms_move_out_from_slab_middle_A": [{"Hg": -0.23, "Se": -0.01, "S": -0.07}, {"Hg": -0.56, "Se": 0.19}]}, "ground_state": {"method": "r²SCAN+rVV10", "program": "dft", "energy_above_hull_meV_per_atom": 34, "magnetic_order": "none"}, "notes_on_the_results": {"notes": ["The crystal has next to no gap, but the slab has one of 0.53 eV, and its Fermi level is taken at the middle of that. So its levels are unreliable, and aren't given as values.", "Relaxing moves Hg atoms by up to 1.4 Å, so the values are of a face that has rearranged, and may no longer end as it was cut.", "The atoms of so soft a crystal can stay where the learned potential left them, with forces under the limit, so the outer atoms' moves are unsure.", "The remaining notes are on the crystal's structure and ground state.", "The ground state's bands, in r²SCAN+rVV10, touch or overlap only slightly, and that functional can close a real gap."]}, "run_times": {"this_property": ["The learned potential PET-OMat, first guess at the structure, which DFT may not use (16 atoms): 8 s on 4 vCPUs (AMD EPYC).", "The learned potential PET-OMat, screening and relaxations of candidate slabs, 3 runs (at most 112 atoms): from 50 s (1 face) to 4.5 min (13 faces) on 16 vCPUs, summing to 6.2 min.", "r²SCAN+rVV10 relaxation in a fixed cell (32 atoms, 24 k-points, cell with vacuum, 9 steps): 8 s on one H100 GPU.", "r²SCAN+rVV10 relaxation in a fixed cell (32 atoms, 24 k-points, cell with vacuum, 9 steps): 2.7 min on 16 vCPUs (AMD EPYC).", "r²SCAN+rVV10 single point, 5 runs: from 2.2 min (16 atoms, 504 k-points) to 8.5 min (32 atoms, 40 k-points, cell with vacuum) on 4 vCPUs (Intel Xeon), summing to 24 min.", "r²SCAN+rVV10 single point with band energies (32 atoms, 40 k-points, bands at 14 k-points, cell with vacuum): 2.0 min on 16 vCPUs (AMD EPYC).", "r²SCAN+rVV10 relaxation in a fixed cell (32 atoms, 30 k-points, cell with vacuum, 7 steps): 8 s on one H100 GPU.", "r²SCAN+rVV10 relaxation in a fixed cell, 2 runs (32 atoms, 30 k-points, cell with vacuum): 92 s (5 steps) and 2.0 min (9 steps) on 16 vCPUs (Intel Xeon).", "r²SCAN+rVV10 single point, 3 runs (32 atoms, cell with vacuum): from 60 s (56 k-points) to 1.8 min (64 k-points) on 16 vCPUs, summing to 4.3 min.", "r²SCAN+rVV10 single point with band energies, 2 runs (32 atoms, cell with vacuum): 84 s (64 k-points, bands at 20 k-points) and 2.5 min (56 k-points, bands at 16 k-points) on 16 vCPUs.", "Together these used 7.6 vCPU-hours and 16 s of an H100.", "These runs were for 5 cuts of its faces together."]}}